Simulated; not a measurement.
{"formula": "Ca2Hf3O8", "space_group": "C2/m", "property": "quasiparticle band gap", "method": {"name": "G₀W₀ from r²SCAN, without phonons or spin–orbit coupling, but for the values that name the coupling", "program": "dft", "known_error": "In our tests on 47 oxides of early transition metals, G₀W₀ from r²SCAN was nearly always too wide: by 0.3 eV on average against ten band gaps, and by 1.2 against 37 edges of absorption. With Ti, V or Cr that is probably partly because our basis is incomplete."}, "notes": ["For the gap with spin–orbit coupling, each band edge is moved as the coupling moves it in r²SCAN.", "Excitons absorb light below this gap: by some tens of meV in a covalent semiconductor, by up to several tenths of an eV in an oxide, and by 1 to 4 eV where molecular ions or separate groups, such as NO₂⁻ or VO₄³⁻, hold them.", "The DFT code gives the quasiparticle levels, and our own scripts extrapolate them in plane waves and k-points and interpolate them onto a denser mesh of k-points.", "Coordinates of k are in the reciprocal axes of the conventional cell."], "caution": "The crystal's structure or ground state is in some doubt; see the notes after the results.", "structure": {"cell": {"a": 11.298, "b": 6.449, "c": 5.379, "beta": 110.98}, "sites": [["Ca", "4i", 0.2796, 0, 0.8479], ["Hf", "2a", 0, 0, 0], ["Hf", "4h", 0, 0.2639, 0.5], ["O", "4i", 0.1012, 0, 0.4127], ["O", "4i", 0.396, 0, 0.5654], ["O", "8j", 0.1099, 0.2192, 0.8969]], "relaxed_in": "r²SCAN", "starting_structure": "a calculated one, made by putting other elements into a structure from the Materials Project or the Crystallography Open Database and relaxing it with the learned potential PET-OMat"}, "values": {"band_gap_eV": 6.64, "gap_type": "indirect", "valence_top_at": "near k = (0, 0.55, 0)", "conduction_bottom_at": "zone-boundary point k = (0, 0, 0.5)", "least_direct_gap_eV": 6.79, "least_direct_gap_at": "near k = (0.22, 0.02, −0.49)", "numerical_error_eV": 0.09, "quasiparticle_weight_at_valence_top": 0.78, "quasiparticle_weight_at_conduction_bottom": 0.83, "gap_between_the_same_states_in_r²SCAN_eV": 4.73, "gap_between_the_same_states_with_bare_exchange_eV": 14.8, "band_gap_with_spin_orbit_eV": 6.64, "least_direct_gap_with_spin_orbit_eV": 6.79}, "ground_state": {"method": "r²SCAN", "program": "dft", "energy_above_hull_meV_per_atom": 62, "band_gap_eV": 4.73, "band_gap_with_spin_orbit_eV": 4.72, "magnetic_order": "none"}, "notes_on_the_results": {"notes": ["On 30 k-points, with the screening and the empty bands cut off at 100 eV, G₀W₀'s gap is an unconverged 6.32 eV. Extrapolating the mesh, from 16 and 30 points, changes that by −0.01 eV. Extrapolating the basis, by runs with harder PAW files and cutoffs of up to 260 eV on a coarser mesh, and by a remainder that is fitted to higher cutoffs in small cells, changes it by +0.34 eV. An edge lies between the mesh's points, where the correction is interpolated. The numerical error is about ±0.09 eV, mostly from the basis.", "Spin–orbit coupling changes r²SCAN's gap by under 0.02 eV.", "The remaining notes are on the crystal's structure and ground state.", "Learned potentials relaxed some other structures of this formula and put them higher, and DFT didn't calculate them, so one may still be lower."]}, "run_times": {"this_property": ["G₀W₀@r²SCAN quasiparticle energies with their ground state, 4 runs (13 atoms): from 18 s (6 k-points, 489 bands, 100 eV screening cutoff) to 60 s (6 k-points, 954 bands, 165 eV screening cutoff) on 4 vCPUs (AMD EPYC), summing to 2.4 min.", "G₀W₀@r²SCAN quasiparticle energies with their ground state, 2 runs (13 atoms): 19 s (30 k-points, 489 bands, 100 eV screening cutoff) and 46 s (6 k-points, 1,815 bands, 260 eV screening cutoff) on 16 vCPUs (AMD EPYC).", "r²SCAN single point with band energies, 2 runs (13 atoms, 60 k-points): 10 s (bands at 2 k-points) and 11 s (bands at 10 k-points) on 4 vCPUs (AMD EPYC).", "r²SCAN+SOC single point with band energies (13 atoms, 60 k-points, with a search for the band edges over many further k-points): 20 s on 16 vCPUs (AMD EPYC).", "Together these used 34 vCPU-minutes."]}}